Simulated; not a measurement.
{"formula": "CdGa4Sb4S", "space_group": "R3m", "property": "surface energy and band edges", "of": {"face": "(0 1 -1 20)", "terminations": ["Ga4Sb4, with CdS at 0.19 Å beneath it as cut", "CdS, with Ga4Sb4 at 0.19 Å beneath it as cut"]}, "method": {"name": "r²SCAN+rVV10 on a slab, with HSE06 for the band edges that are marked so", "program": "dft", "known_error": "In our tests on ten faces, ionisation energies were on average 0.4 eV off in HSE06 and 0.8 in r²SCAN, and up to 1.1 and 1.7 too low (MgO), and seven faces' affinities 0.3 and 0.4 eV off on average, and up to 0.9 and 1.2; the surface energy is untested."}, "notes": ["The cut breaks 5.4 Ga–Sb (2.63 to 2.65 Å), 0.8 Cd–S (2.63 Å), 0.8 Cd–Sb (2.77 Å) and 0.8 Ga–S (2.31 Å) bonds per nm², for the two new faces together.", "The slab's two sides differ, so its energy and stress are their means, and any pair of numbers is in the order of the terminations.", "The slab is bare and stoichiometric. A learned potential (PET-OMat) chose its cut and starting positions, from which r²SCAN+rVV10 relaxed it, with its middle held. A reconstruction may have been missed.", "The remaining notes are on the crystal's structure and ground state.", "The ground state's two gaps alone don't show whether spin–orbit coupling has inverted the bands.", "With spin–orbit coupling a gap in r²SCAN+rVV10 is usually too narrow, unless the bands are inverted, so it needn't be nearer the real one than the gap without."], "caution": "Some of these results are doubtful; see the notes after them.", "values": {"mean_surface_energy_J_per_m2": 0.66, "ionisation_energy_eV": [4.69, 4.66], "electron_affinity_eV": [4.29, 4.26], "ionisation_energy_hse06_eV": [4.82, 4.79], "electron_affinity_hse06_eV": [4.06, 4.03], "mean_tensile_surface_stress_averaged_over_directions_N_per_m": 0.5, "outer_atoms_move_out_from_slab_middle_A": [{"Ga": -0.46, "Sb": 0.32}, {"Cd": -0.51, "S": 0.03}]}, "structure": {"cell": {"a": 4.289, "c": 52.38}, "sites": [["Cd", "3a", 0, 0, 0], ["Ga", "3a", 0, 0, 0.1961], ["Ga", "3a", 0, 0, 0.3946], ["Ga", "3a", 0, 0, 0.5969], ["Ga", "3a", 0, 0, 0.7952], ["Sb", "3a", 0, 0, 0.1455], ["Sb", "3a", 0, 0, 0.5463], ["Sb", "3a", 0, 0, 0.7446], ["Sb", "3a", 0, 0, 0.9471], ["S", "3a", 0, 0, 0.3504]], "relaxed_in": "r²SCAN+rVV10", "starting_structure": "a calculated one, made by putting other elements into a structure from the Materials Project or the Crystallography Open Database and relaxing it with the learned potential PET-OMat", "slab": {"atoms": 80, "thickness_A": 17.1, "surface_cell": {"a": 4.29, "b": 30.3, "gamma": 90.0}}}, "ground_state": {"method": "r²SCAN+rVV10", "program": "dft", "energy_above_hull_meV_per_atom": 8, "magnetic_order": "none"}, "notes_on_the_results": {"notes": ["The values leave out spin–orbit coupling, which takes the crystal's gap from 0.41 to 0.19 eV, and can move both band edges. If it inverts the bands, the real face may have states that cross the gap.", "Another cut of this face gives 0.69 J/m², as the mean of its two sides.", "The remaining notes are on the crystal's structure and ground state.", "In r²SCAN+rVV10, a gap as narrow as this crystal's is often half the real one, or less."]}, "run_times": {"this_property": ["The learned potential PET-OMat, first guess at the structure, which DFT may not use (10 atoms): 7 s on 4 vCPUs (Intel Xeon).", "The learned potential PET-OMat, screening and relaxations of candidate slabs, 5 runs (at most 128 atoms): from 20 s (1 face) to 6.9 min (14 faces) on 16 vCPUs (AMD EPYC), summing to 12 min.", "r²SCAN+rVV10 relaxation in a fixed cell, 6 runs (cell with vacuum): from 77 s (50 atoms, 6 k-points, 4 steps) to 8.1 min (100 atoms, 9 k-points, 4 steps) on 16 vCPUs (AMD EPYC), summing to 21 min.", "r²SCAN+rVV10 relaxation in a fixed cell (160 atoms, 9 k-points, cell with vacuum, 6 steps): 12 min on 32 vCPUs (AMD EPYC).", "r²SCAN+rVV10 single point, 32 runs: from 10 s (10 atoms, 112 k-points) to 20 min (100 atoms, 28 k-points, cell with vacuum) on 16 vCPUs, summing to 1.9 h.", "r²SCAN+rVV10 single point, 3 runs (10 atoms): from 57 s (98 k-points) to 1.9 min (140 k-points) on 4 vCPUs (Intel Xeon), summing to 4.0 min.", "r²SCAN+rVV10 single point, 2 runs (160 atoms, 13 k-points, cell with vacuum): 8.6 to 11 min each on 32 vCPUs (AMD EPYC).", "r²SCAN+rVV10 single point with band energies, 2 runs (80 atoms, cell with vacuum): 4.1 min (7 k-points, bands at 15 k-points) and 4.8 min (8 k-points, bands at 17 k-points) on 16 vCPUs (AMD EPYC).", "r²SCAN+rVV10 single point with band energies, 2 runs (10 atoms, bands at 1 k-point): 23 s (64 k-points) and 28 s (100 k-points) on 4 vCPUs (Intel Xeon).", "r²SCAN+rVV10 single point with band energies (160 atoms, 13 k-points, bands at 15 k-points, cell with vacuum): 19 min on 32 vCPUs (AMD EPYC).", "HSE06 single point with band energies (10 atoms, 64 k-points, bands at 2 k-points): 46 s on 16 vCPUs (AMD EPYC).", "HSE06 single point (50 atoms, 3 k-points, cell with vacuum): 26 min on 16 vCPUs (AMD EPYC).", "HSE06 single point (50 atoms, 4 k-points, cell with vacuum): 35 min on 32 vCPUs (AMD EPYC).", "Together these used 94 vCPU-hours.", "These runs were for 10 cuts of its faces together."]}}